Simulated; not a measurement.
{"material": "amorphous SiO₂/largely crystalline HfO₂ with an oxide layer of 75% Ce and 25% Eu", "family": "dipole layers between amorphous silica and largely crystalline hafnia", "design": {"dopant": "Eu", "codopant": "Ce", "share": 75}, "added_cations_1e14_per_cm2": {"Ce": 5.44, "Eu": 1.81}, "method": "Learned potentials made this structure. NEP89 quenched the two films, and PET-MAD relaxed them, and then, with every mass set to 25 u, melted the middle of the stack at 5000 K, held it at 3200 K for 4.5 ps, cooled it to 1400 K in 9 ps and then to 100 K, and relaxed it. r²SCAN in VASP at 420 eV (PAW, Γ point, dipole correction) then relaxed it for up to 12 steps, towards 0.12 eV/Å. Atoms tagged 0 stayed where the potentials put them, and those tagged 2 moved as one body. A threshold shift is the vacuum step of a blank, which is the same stack with a layer of HfO₂, less this stack's. The learned potential is poor for open 4f shells, so it melted Y in place of Eu, and only the DFT relaxation tells the two apart. There Eu is trivalent, with its 4f electrons held in the core, so their levels are left out of the gap. Our DFT code has no PAW file of Eu, Gd or Yb with 4f in the core, so VASP calculated these cells. The undoped ones are our DFT code's.", "check_against_measurements": "This method missed its check: for six elements, differences between mean shifts were 0.32 V off, where 0.25 was allowed and predicting no change gives 0.44. That supports a large change's direction, and not its size. The other quantities are unchecked. No measured shift was compared for Ce. No measured shift was compared for Eu.", "limits": "There is no silicon channel, gate metal or fixed charge, and the layer was put at the interface by hand. The potentials have no explicit long-range electrostatics. PET-MAD's energies favour large dipoles more than r²SCAN's do, so it probably exaggerates differences between layers. The slab's free faces can set its gap. The melt's height is fixed by an assumed volume for each oxide, which the added thickness mostly repeats.", "note": "This is one small glass. Its step scatters from glass to glass by 0.6 to 1.2 V, depending on the layer, so only the mean of many is a prediction. A state's shares are of its weight inside VASP's PAW spheres, and another division would give other shares.", "zero_of_the_shifts": "The blank only adds HfO₂ to HfO₂, which should shift nothing, yet its vacuum step lies 0.26 ± 0.05 V from that of the stack with no layer, for an unknown cause. So the zero of these shifts is unsure by about that much, and those from the blank were mostly more negative than the measured ones.", "threshold_shift_of_all_cells_V": {"mean": -0.483, "standard_error": 0.062, "cells": 123, "mean_from_the_stack_with_no_layer": -0.203}, "r2SCAN": {"vacuum_step_hafnia_less_silica_eV": -1.217, "slab_gap_eV": 1.259, "highest_filled_state_shares": {"Si": 0.0, "O": 0.94, "Hf": 0.06, "Ce": 0.0, "Eu": 0.0}, "lowest_empty_state_shares": {"Si": 0.0, "O": 0.01, "Hf": 0.0, "Ce": 0.99, "Eu": 0.0}, "threshold_shift_V": -0.399, "largest_force_left_eV_per_angstrom": 0.143, "dopants": {"Ce": {"effective_coordination_number": 4.69, "oxygen_bond_angstrom": 2.209, "share_of_its_oxygens_on_Si": 0.54, "share_of_its_oxygens_on_Hf": 0.46}, "Eu": {"effective_coordination_number": 5.83, "oxygen_bond_angstrom": 2.338, "share_of_its_oxygens_on_Si": 0.5, "share_of_its_oxygens_on_Hf": 0.42}}, "Si_O_Si_bridges": 40, "oxygens_on_one_Si": 16, "O_O_bonds": 0}, "structure_from_the_learned_potentials": {"cell_angstrom": [10.5, 10.5, 29.0], "elements": "Si O Si O O O O O O Si O O O O Si Si O Si O Si O O O O Si O Si Si O O Si O O Si Si Si O O O Si O Si O O O Si Si Si Si O O O O O O O O O O O Si Si O O Si O O Si O O O O Hf O O O O O O O O O O O Hf Hf Hf O Hf O O O O O Hf Hf O O Hf O Hf O O O Hf O O O O Hf Hf O O Hf O O O O Hf Hf O O Hf Hf O O Hf O O Hf O O O Hf Hf O O O Hf O Hf O Hf O Ce Eu O Ce Ce O O O O Ce O O O O Ce O O O O Ce O Eu O", "tags": "11101010110010101110000110000110000010011010110111100110111000100001110011112122211211121222111221212222121122212221211121121112211112211221222211111111111111111111111", "positions_angstrom": [[3.035, 1.134, 12.921], [0.173, 1.032, 10.358], [2.758, 8.678, 11.483], [9.895, 1.526, 5.973], [6.555, 3.233, 12.198], [2.95, 8.216, 5.251], [2.552, 5.917, 17.995], [3.954, 6.67, 8.676], [7.067, 8.455, 17.067], [9.979, 0.7, 11.844], [7.539, 0.433, 5.204], [5.524, 9.154, 5.176], [3.73, 7.487, 12.171], [8.316, 4.594, 7.616], [7.278, 10.344, 11.186], [4.426, 3.384, 8.499], [2.107, 2.498, 12.556], [7.255, 4.415, 8.834], [2.124, 2.684, 10.011], [0.412, 2.685, 6.516], [1.203, 8.597, 7.162], [1.874, 0.763, 8.14], [1.94, 2.366, 6.1], [7.178, 5.637, 9.938], [3.412, 5.872, 12.704], [10.326, 4.081, 5.951], [7.068, 9.426, 5.646], [8.041, 10.284, 8.246], [0.317, 2.795, 8.145], [5.624, 8.249, 9.796], [1.756, 3.545, 11.34], [9.375, 7.399, 7.196], [2.1, 6.208, 6.745], [9.219, 7.242, 5.579], [4.06, 9.236, 5.905], [2.875, 1.327, 6.95], [0.187, 3.831, 11.314], [3.12, 4.274, 8.17], [8.546, 5.795, 5.254], [5.507, 2.267, 11.393], [5.982, 0.763, 10.935], [1.636, 7.568, 5.972], [7.26, 8.958, 12.063], [5.764, 4.244, 8.145], [7.91, 3.287, 9.806], [5.876, 7.369, 16.781], [8.265, 1.59, 6.081], [4.283, 8.248, 8.927], [0.579, 6.938, 10.379], [4.774, 2.952, 10.082], [7.807, 9.892, 9.741], [0.289, 7.352, 5.046], [3.415, 0.221, 5.906], [9.876, 6.329, 11.255], [3.149, 8.906, 9.924], [9.588, 9.929, 7.91], [9.513, 7.144, 14.73], [4.459, 1.787, 12.555], [8.354, 0.924, 11.735], [7.849, 1.303, 7.66], [10.303, 8.498, 7.96], [2.657, 5.803, 8.22], [1.479, 6.034, 9.354], [7.112, 9.356, 7.278], [8.732, 4.411, 6.072], [4.313, 8.902, 7.457], [8.168, 8.371, 5.044], [1.052, 1.764, 9.188], [10.222, 9.709, 12.315], [10.437, 8.114, 9.488], [4.19, 2.051, 7.596], [7.878, 3.098, 5.58], [5.91, 1.965, 19.792], [4.373, 8.119, 16.971], [0.502, 5.912, 20.162], [9.809, 8.75, 18.586], [0.727, 4.242, 23.954], [7.555, 6.091, 12.702], [4.228, 4.242, 23.954], [0.728, 9.491, 23.955], [9.48, 1.833, 21.945], [5.468, 8.982, 19.164], [4.296, 3.169, 20.271], [7.728, 9.49, 23.954], [9.442, 5.476, 15.618], [7.671, 9.73, 18.571], [5.986, 7.264, 19.907], [4.23, 9.49, 23.955], [4.264, 10.134, 17.951], [5.979, 9.808, 22.135], [5.977, 1.835, 21.945], [9.48, 9.807, 22.134], [4.38, 3.537, 15.634], [2.75, 1.18, 14.497], [0.723, 4.92, 18.408], [2.478, 8.34, 23.526], [4.225, 7.05, 23.892], [2.216, 10.482, 18.291], [9.479, 3.091, 23.527], [7.632, 3.103, 19.975], [4.229, 5.676, 22.425], [7.731, 4.241, 23.955], [7.731, 7.049, 23.895], [4.23, 1.801, 23.902], [9.409, 7.162, 19.771], [2.478, 4.56, 22.136], [4.444, 5.954, 20.276], [1.336, 8.465, 16.481], [9.48, 4.555, 22.132], [5.979, 3.09, 23.528], [9.48, 8.34, 23.526], [7.764, 8.361, 20.05], [0.729, 7.049, 23.899], [4.23, 0.428, 22.429], [2.473, 7.086, 21.941], [3.961, 1.872, 18.075], [0.73, 1.8, 23.901], [9.191, 0.673, 18.177], [7.792, 4.57, 18.467], [0.387, 9.977, 17.43], [2.48, 1.838, 21.947], [1.956, 3.462, 18.991], [9.316, 1.876, 19.793], [2.479, 3.092, 23.53], [0.677, 1.057, 20.237], [0.838, 5.182, 16.289], [2.595, 1.669, 19.736], [5.98, 4.558, 22.137], [5.98, 7.084, 21.943], [5.443, 1.997, 16.49], [7.728, 5.854, 20.154], [9.654, 3.528, 18.577], [9.391, 6.033, 18.039], [7.73, 0.426, 22.428], [0.728, 5.677, 22.425], [7.682, 0.583, 20.293], [2.794, 10.135, 12.244], [7.729, 1.799, 23.897], [0.73, 0.428, 22.428], [5.73, 6.495, 15.446], [7.731, 5.675, 22.426], [9.482, 7.083, 21.943], [5.979, 8.341, 23.525], [2.48, 9.812, 22.138], [9.197, 1.773, 14.965], [9.242, 7.883, 12.778], [4.945, 5.411, 12.802], [6.154, 6.932, 11.399], [8.61, 4.202, 11.625], [0.546, 2.582, 15.89], [6.017, 6.263, 18.085], [4.717, 0.216, 16.15], [6.269, 0.729, 18.127], [2.213, 3.214, 15.026], [8.935, 4.183, 14.134], [7.014, 2.298, 15.291], [2.624, 4.914, 11.617], [4.26, 0.553, 20.256], [4.089, 4.522, 18.712], [9.95, 0.009, 15.752], [6.05, 3.418, 18.114], [10.209, 1.746, 13.079], [2.616, 5.773, 14.106], [2.581, 6.976, 16.075], [1.4, 7.786, 11.533], [6.373, 4.569, 14.439], [7.74, 4.791, 16.434]]}, "structure_after_r2SCAN": {"cell_angstrom": [10.5, 10.5, 29.0], "elements": "Si O Si O O O O O O Si O O O O Si Si O Si O Si O O O O Si O Si Si O O Si O O Si Si Si O O O Si O Si O O O Si Si Si Si O O O O O O O O O O O Si Si O O Si O O Si O O O O Hf O O O O O O O O O O O Hf Hf Hf O Hf O O O O O Hf Hf O O Hf O Hf O O O Hf O O O O Hf Hf O O Hf O O O O Hf Hf O O Hf Hf O O Hf O O Hf O O O Hf Hf O O O Hf O Hf O Hf O Ce Eu O Ce Ce O O O O Ce O O O O Ce O O O O Ce O Eu O", "tags": "11101010110010101110000110000110000010011010110111100110111000100001110011112122211211121222111221212222121122212221211121121112211112211221222211111111111111111111111", "positions_angstrom": [[3.079, 1.084, 12.837], [0.127, 1.039, 10.29], [2.72, 8.647, 11.419], [9.895, 1.526, 5.973], [6.573, 3.2, 12.151], [2.95, 8.216, 5.251], [2.508, 5.753, 17.6], [3.954, 6.67, 8.676], [7.002, 8.329, 16.642], [10.048, 0.678, 11.79], [7.539, 0.433, 5.204], [5.524, 9.154, 5.176], [3.723, 7.473, 12.089], [8.316, 4.594, 7.616], [7.318, 10.357, 11.189], [4.426, 3.384, 8.499], [2.265, 2.524, 12.481], [7.251, 4.416, 8.813], [2.156, 2.616, 9.962], [0.412, 2.685, 6.516], [1.203, 8.597, 7.162], [1.874, 0.763, 8.14], [1.94, 2.366, 6.1], [7.2, 5.657, 9.889], [3.422, 5.828, 12.489], [10.326, 4.081, 5.951], [7.068, 9.426, 5.646], [8.041, 10.284, 8.246], [0.317, 2.795, 8.145], [5.593, 8.312, 9.798], [1.812, 3.522, 11.253], [9.375, 7.399, 7.196], [2.1, 6.208, 6.745], [9.219, 7.242, 5.579], [4.06, 9.236, 5.905], [2.875, 1.327, 6.95], [0.251, 3.799, 11.304], [3.12, 4.274, 8.17], [8.546, 5.795, 5.254], [5.533, 2.245, 11.345], [6.065, 0.79, 10.831], [1.636, 7.568, 5.972], [7.234, 8.978, 12.066], [5.764, 4.244, 8.145], [7.879, 3.271, 9.783], [5.785, 7.258, 16.429], [8.265, 1.59, 6.081], [4.261, 8.25, 8.911], [0.558, 6.904, 10.332], [4.759, 2.954, 10.084], [7.887, 9.902, 9.762], [0.289, 7.352, 5.046], [3.415, 0.221, 5.906], [9.845, 6.276, 11.178], [3.074, 8.876, 9.858], [9.588, 9.929, 7.91], [9.625, 7.018, 14.624], [4.547, 1.656, 12.53], [8.402, 0.892, 11.853], [7.849, 1.303, 7.66], [10.303, 8.498, 7.96], [2.657, 5.803, 8.22], [1.441, 6.023, 9.298], [7.112, 9.356, 7.278], [8.732, 4.411, 6.072], [4.313, 8.902, 7.457], [8.168, 8.371, 5.044], [1.043, 1.748, 9.155], [10.328, 9.676, 12.172], [10.438, 8.124, 9.494], [4.19, 2.051, 7.596], [7.878, 3.098, 5.58], [5.879, 1.799, 19.4], [4.285, 7.995, 16.68], [0.488, 5.746, 19.758], [9.804, 8.623, 18.211], [0.709, 4.055, 23.51], [7.556, 6.056, 12.662], [4.21, 4.055, 23.51], [0.71, 9.304, 23.511], [9.462, 1.646, 21.501], [5.479, 8.823, 18.781], [4.261, 2.983, 19.86], [7.71, 9.303, 23.51], [9.424, 5.333, 15.406], [7.63, 9.573, 18.163], [5.975, 7.096, 19.499], [4.212, 9.304, 23.51], [4.243, 9.965, 17.608], [5.961, 9.621, 21.691], [5.959, 1.648, 21.501], [9.462, 9.62, 21.69], [4.266, 3.42, 15.418], [2.705, 1.079, 14.397], [0.715, 4.732, 18.057], [2.46, 8.153, 23.081], [4.207, 6.863, 23.448], [2.206, 10.349, 17.903], [9.461, 2.904, 23.083], [7.608, 2.911, 19.586], [4.211, 5.488, 21.98], [7.713, 4.054, 23.511], [7.713, 6.862, 23.451], [4.212, 1.614, 23.458], [9.399, 7.013, 19.36], [2.46, 4.373, 21.692], [4.442, 5.777, 19.844], [1.313, 8.365, 16.199], [9.462, 4.368, 21.688], [5.961, 2.903, 23.084], [9.462, 8.153, 23.082], [7.75, 8.165, 19.593], [0.711, 6.862, 23.455], [4.212, 0.242, 21.985], [2.455, 6.899, 21.497], [3.933, 1.702, 17.678], [0.712, 1.613, 23.456], [9.113, 0.545, 17.719], [7.774, 4.376, 18.129], [0.347, 9.89, 17.078], [2.462, 1.651, 21.503], [1.95, 3.271, 18.516], [9.283, 1.695, 19.383], [2.461, 2.905, 23.085], [0.64, 0.886, 19.773], [0.829, 4.938, 15.938], [2.571, 1.501, 19.315], [5.962, 4.371, 21.693], [5.962, 6.897, 21.499], [5.355, 1.81, 16.137], [7.721, 5.686, 19.738], [9.63, 3.38, 18.234], [9.4, 5.86, 17.638], [7.712, 0.238, 21.983], [0.71, 5.49, 21.981], [7.678, 0.391, 19.864], [2.788, 10.108, 12.154], [7.711, 1.612, 23.453], [0.712, 0.241, 21.984], [5.534, 6.412, 15.095], [7.713, 5.488, 21.981], [9.464, 6.896, 21.499], [5.961, 8.154, 23.081], [2.462, 9.625, 21.694], [9.124, 1.588, 14.754], [9.263, 7.898, 12.724], [4.948, 5.354, 12.508], [6.184, 6.95, 11.338], [8.663, 4.217, 11.553], [0.456, 2.286, 15.847], [5.974, 6.129, 17.688], [4.715, 0.008, 15.788], [6.226, 0.571, 17.74], [2.063, 3.066, 14.903], [9.006, 4.021, 13.912], [6.962, 2.147, 15.016], [2.656, 4.915, 11.374], [4.239, 0.374, 19.817], [4.085, 4.351, 18.286], [9.879, -0.268, 15.358], [6.026, 3.252, 17.751], [10.412, 1.678, 13.02], [2.609, 5.634, 13.868], [2.54, 6.882, 15.746], [1.392, 7.698, 11.519], [6.312, 4.427, 14.197], [7.682, 4.649, 16.124]]}, "run_times": ["melt and quench of 2 cells with the learned potential PET-MAD, 64 runs (167 atoms): 2,068 to 5,262 s each on 4 vCPUs (AMD EPYC, Intel Xeon).", "r²SCAN relaxation in VASP, 128 runs (167 atoms): 1,281 to 13,931 s each on 16 vCPUs (AMD EPYC, Intel Xeon).", "HSE06 single point in VASP, 4 runs (167 atoms): 1,666 to 3,541 s each on 16 vCPUs (AMD EPYC, Intel Xeon)."]}